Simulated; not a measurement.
{"material": "amorphous Al₀.₈Y₀.₂O₁.₅ on GaSb", "family": "amorphous insulators on silicon, germanium and other cubic channels", "design": {"channel": "GaSb", "host": "Al", "guest": "Y", "share": 0.2, "nitrogen": 0}, "what": "one periodic stack of amorphous Al₀.₈Y₀.₂O₁.₅ and GaSb(001), with two interfaces", "formula": "Al56Ga48Y14O117Sb40", "method": "A stack is periodic, with two abrupt interfaces on GaSb(001), and has no native oxide, interlayer, hydrogen or fixed charge. Both of the channel's faces end in Ga. The insulator has just enough extra anions to take the electrons of the faces' cut bonds. The insulator was melted and quenched between the faces by the learned potential PET-MAD, with every mass set to 25 u, under restraints that keep the channel whole, its back bonds free of anions, the anions apart and the film unpolarised. Then r²SCAN relaxed it for up to about eight steps at one k-point, with the channel's inner planes held, and lined up the two sides by the potentials at their atoms. The insulator's edges are medians over 6 cells of the glass alone, which PET-MAD quenched and r²SCAN relaxed. They are from PBE0 with 1/ε∞ of exact exchange, in one snapshot of PET-MAD's zero-point and 300 K vibrations. The channel's edges are HSE06's at r²SCAN's lattice, with the valence edge raised as spin–orbit coupling raises r²SCAN's. The code is our DFT code, but for the channel's lattice and spin–orbit shift and the glass's ε∞, which are VASP's.", "check_against_measurements": {"summary": "This method failed its check, against internal photoemission from one group on 12 channels and photoemission from seven groups on silicon. Between channels, a change in the insulator's conduction edge over the channel's valence edge was 0.68 eV off (root mean square), where 0.5 was allowed and predicting no change gives 0.70. A change of insulator was 0.69 eV off for electrons, against 0.64, and 0.87 for holes, against 0.92. Without silica, both were about twice as far off as predicting no change. Against internal photoemission, the conduction edges of insulators other than silica lay 0.5 eV too low on silicon, on average, and 0.5 eV too high on germanium. Barriers for holes were 0.7 eV too high on average, and Al₂O₃'s and HfO₂'s on silicon 0.9 to 2.3 eV too high. Nine of the alloy channels weren't compared, SiGe among them. The channel's gap, which the barrier for electrons subtracts, is unchecked, as are the density, the permittivity and the bonds.", "properties": {}}, "caveats": ["The potential feels no long-range field, and it sets where the ions near the interface end up, and so the interface's dipole. Melting eight pairs again in r²SCAN moved their mean barriers by up to 0.7 eV, and the standard errors leave that out.", "A stack has a gap if r²SCAN gives it over 0.3 eV at its one k-point. The others are averaged in, and the mean is unsound if they are the majority.", "By our own rule, a cell is partly crystallised if its cations' strongest Bragg peak is over half a perfect crystal's. Glassy ones have 0.15 to 0.4 of it, and some lie between.", "The hybrid's gaps of these glasses can miss those of real films by about 2 eV either way. Silica's is 9.9 eV against a measured 8.9 (Afanas'ev and Stesmans, 2000)."], "against_photoemission": "This very pair wasn't compared. In the check's Al₂O₃ on GaSb, the insulator's conduction edge over the channel's valence edge is within 0.1 eV of one group's measured value, and the barrier for holes is 1.14 eV above what follows from that group's gap of the insulator. This design may miss by another amount.", "this_stack": {"electron_barrier_ev": 2.278, "hole_barrier_ev": 4.098, "r2scan_gap_at_one_k_point_ev": 1.072}, "mean_of_all_stacks": {"electron_barrier_ev": 2.418, "hole_barrier_ev": 3.958, "percent_with_a_gap": 100.0}, "partly_crystallised": false, "strongest_bragg_peak_of_the_cations": 0.101, "mean_atom_of_the_channel_faces": {"bonds_to_insulator_anions": 2.062, "bonds_to_insulator_cations": 0.312, "bonds_along_the_face": 0.0, "share_with_under_four_bonds": 0.0}, "largest_force_left_ev_angstrom": 0.089, "quench_ps": 14.1, "structure_from_learned_potential": {"lattice_angstrom": [[12.272, 0.0, 0.0], [0.0, 12.272, 0.0], [0.0, 0.0, 32.921]], "sites_fractional": [["Ga", 0.0521, 0.0514, 0.4648], ["Ga", 0.256, 0.2567, 0.4556], ["Ga", 0.0422, 0.5116, 0.4632], ["Ga", 0.2282, 0.7298, 0.4635], ["Ga", 0.5316, 0.9876, 0.4671], ["Ga", 0.7533, 0.2898, 0.4678], ["Ga", 0.4664, 0.4282, 0.4752], ["Ga", 0.7643, 0.7744, 0.475], ["Sb", 0.1303, 0.3787, 0.4115], ["Sb", 0.3938, 0.1206, 0.4199], ["Sb", 0.1278, 0.8824, 0.4194], ["Sb", 0.3853, 0.6165, 0.4271], ["Sb", 0.6146, 0.3752, 0.4169], ["Sb", 0.8773, 0.1381, 0.4268], ["Sb", 0.6361, 0.8626, 0.418], ["Sb", 0.8809, 0.6309, 0.4252], ["Ga", 0.9965, 0.2488, 0.3726], ["Ga", 0.2579, 0.0035, 0.3734], ["Ga", 0.9989, 0.7526, 0.3742], ["Ga", 0.2608, 0.5108, 0.3729], ["Ga", 0.4988, 0.2482, 0.3704], ["Ga", 0.7555, 0.0056, 0.3753], ["Ga", 0.4969, 0.7418, 0.3744], ["Ga", 0.7526, 0.5082, 0.3754], ["Sb", 0.125, 0.125, 0.3262], ["Sb", 0.375, 0.375, 0.3262], ["Sb", 0.125, 0.625, 0.3262], ["Sb", 0.375, 0.875, 0.3262], ["Sb", 0.625, 0.125, 0.3262], ["Sb", 0.875, 0.375, 0.3262], ["Sb", 0.625, 0.625, 0.3262], ["Sb", 0.875, 0.875, 0.3262], ["Ga", 0.0, 0.0, 0.2796], ["Ga", 0.25, 0.25, 0.2796], ["Ga", 0.0, 0.5, 0.2796], ["Ga", 0.25, 0.75, 0.2796], ["Ga", 0.5, 0.0, 0.2796], ["Ga", 0.75, 0.25, 0.2796], ["Ga", 0.5, 0.5, 0.2796], ["Ga", 0.75, 0.75, 0.2796], ["Sb", 0.125, 0.375, 0.233], ["Sb", 0.375, 0.125, 0.233], ["Sb", 0.125, 0.875, 0.233], ["Sb", 0.375, 0.625, 0.233], ["Sb", 0.625, 0.375, 0.233], ["Sb", 0.875, 0.125, 0.233], ["Sb", 0.625, 0.875, 0.233], ["Sb", 0.875, 0.625, 0.233], ["Ga", 0.0, 0.25, 0.1864], ["Ga", 0.25, 0.0, 0.1864], ["Ga", 0.0, 0.75, 0.1864], ["Ga", 0.25, 0.5, 0.1864], ["Ga", 0.5, 0.25, 0.1864], ["Ga", 0.75, 0.0, 0.1864], ["Ga", 0.5, 0.75, 0.1864], ["Ga", 0.75, 0.5, 0.1864], ["Sb", 0.125, 0.125, 0.1398], ["Sb", 0.375, 0.375, 0.1398], ["Sb", 0.125, 0.625, 0.1398], ["Sb", 0.375, 0.875, 0.1398], ["Sb", 0.625, 0.125, 0.1398], ["Sb", 0.875, 0.375, 0.1398], ["Sb", 0.625, 0.625, 0.1398], ["Sb", 0.875, 0.875, 0.1398], ["Ga", 0.9985, 0.9987, 0.0906], ["Ga", 0.244, 0.254, 0.0953], ["Ga", 0.0014, 0.5012, 0.089], ["Ga", 0.2507, 0.7519, 0.089], ["Ga", 0.4935, 0.0011, 0.0948], ["Ga", 0.7519, 0.2519, 0.0947], ["Ga", 0.4978, 0.5055, 0.0938], ["Ga", 0.7579, 0.7475, 0.0926], ["Sb", 0.1267, 0.3645, 0.0436], ["Sb", 0.3654, 0.1276, 0.0505], ["Sb", 0.1337, 0.8897, 0.039], ["Sb", 0.3837, 0.6256, 0.0425], ["Sb", 0.636, 0.3894, 0.0506], ["Sb", 0.8691, 0.1296, 0.0465], ["Sb", 0.6243, 0.8795, 0.0508], ["Sb", 0.8856, 0.6413, 0.0392], ["Ga", 0.02, 0.2164, 0.9932], ["Ga", 0.2392, 0.048, 0.9911], ["Ga", 0.0084, 0.7735, 0.9877], ["Ga", 0.2918, 0.4535, 0.0039], ["Ga", 0.5032, 0.2556, 0.0151], ["Ga", 0.6888, 0.0447, 0.0056], ["Ga", 0.5489, 0.7303, 0.0013], ["Ga", 0.7303, 0.5335, 0.9999], ["O", 0.201, 0.5931, 0.6765], ["Al", 0.4497, 0.5521, 0.7203], ["Al", 0.194, 0.9415, 0.849], ["Al", 0.6018, 0.712, 0.5489], ["Al", 0.3899, 0.0508, 0.5427], ["O", 0.9067, 0.3387, 0.7442], ["O", 0.6976, 0.3155, 0.6945], ["Al", 0.9813, 0.2483, 0.8351], ["Al", 0.0437, 0.8471, 0.9069], ["Y", 0.8159, 0.4648, 0.7106], ["O", 0.2425, 0.6331, 0.7755], ["Al", 0.4129, 0.8133, 0.8572], ["Al", 0.3858, 0.2168, 0.6862], ["Al", 0.2506, 0.4862, 0.7709], ["O", 0.6509, 0.5767, 0.8949], ["Y", 0.9882, 0.8601, 0.5419], ["Al", 0.9919, 0.8531, 0.6999], ["O", 0.5855, 0.7957, 0.9506], ["Y", 0.6155, 0.1584, 0.9186], ["O", 0.0259, 0.2009, 0.884], ["O", 0.2596, 0.2644, 0.7027], ["Y", 0.6978, 0.0805, 0.8036], ["Al", 0.9273, 0.1974, 0.7518], ["O", 0.4083, 0.959, 0.4996], ["O", 0.9929, 0.3947, 0.8262], ["Al", 0.4702, 0.1649, 0.7743], ["Al", 0.2468, 0.0373, 0.664], ["Al", 0.8303, 0.625, 0.7856], ["Al", 0.1101, 0.582, 0.9353], ["O", 0.3755, 0.0996, 0.655], ["O", 0.869, 0.9338, 0.5818], ["O", 0.3365, 0.7041, 0.8365], ["O", 0.64, 0.183, 0.8524], ["Al", 0.9107, 0.2004, 0.92], ["Y", 0.3844, 0.2972, 0.5551], ["O", 0.5451, 0.6198, 0.5878], ["O", 0.7685, 0.8968, 0.6524], ["Al", 0.6868, 0.4442, 0.9159], ["Y", 0.2158, 0.728, 0.6342], ["O", 0.0933, 0.2282, 0.5688], ["O", 0.9308, 0.8181, 0.8728], ["Al", 0.5671, 0.6091, 0.6413], ["O", 0.0208, 0.5408, 0.9771], ["Al", 0.1405, 0.1416, 0.5326], ["O", 0.342, 0.3429, 0.491], ["O", 0.6952, 0.6772, 0.5111], ["Al", 0.0157, 0.1026, 0.6673], ["O", 0.2904, 0.315, 0.6108], ["O", 0.5943, 0.1545, 0.9872], ["Al", 0.6255, 0.5965, 0.7669], ["Al", 0.1563, 0.2565, 0.614], ["Al", 0.0056, 0.7473, 0.8338], ["O", 0.009, 0.7339, 0.6701], ["Al", 0.6263, 0.128, 0.5388], ["O", 0.7371, 0.666, 0.7412], ["O", 0.7254, 0.5074, 0.7897], ["O", 0.4633, 0.3312, 0.6737], ["O", 0.4788, 0.6498, 0.7587], ["O", 0.6045, 0.2125, 0.7672], ["O", 0.8368, 0.7034, 0.6063], ["O", 0.7159, 0.988, 0.9502], ["Y", 0.27, 0.4257, 0.6683], ["Al", 0.3644, 0.718, 0.7828], ["O", 0.865, 0.9785, 0.8119], ["Al", 0.3653, 0.844, 0.5285], ["O", 0.3443, 0.4665, 0.7325], ["Al", 0.204, 0.9129, 0.7526], ["Y", 0.8495, 0.5637, 0.5279], ["Al", 0.4655, 0.924, 0.7702], ["O", 0.5241, 0.4107, 0.5281], ["O", 0.3903, 0.7524, 0.6186], ["Al", 0.9394, 0.4525, 0.9494], ["O", 0.3334, 0.9306, 0.8672], ["Al", 0.714, 0.5497, 0.8445], ["Al", 0.8768, 0.9715, 0.6324], ["O", 0.519, 0.0071, 0.9056], ["O", 0.0223, 0.1482, 0.7164], ["O", 0.1543, 0.6062, 0.4782], ["O", 0.4498, 0.5691, 0.6681], ["O", 0.8444, 0.2212, 0.8251], ["O", 0.0823, 0.7301, 0.9383], ["Y", 0.1904, 0.1678, 0.7531], ["Al", 0.5815, 0.3991, 0.6862], ["Al", 0.7338, 0.4282, 0.6131], ["Al", 0.6673, 0.3809, 0.5384], ["O", 0.6305, 0.1137, 0.6821], ["Y", 0.7251, 0.179, 0.6298], ["O", 0.8874, 0.1154, 0.6417], ["Al", 0.4056, 0.6594, 0.5794], ["O", 0.7076, 0.0708, 0.5772], ["Al", 0.5076, 0.0312, 0.6855], ["O", 0.433, 0.2053, 0.9064], ["Al", 0.6812, 0.1951, 0.723], ["O", 0.2597, 0.4629, 0.8235], ["Al", 0.628, 0.8078, 0.8291], ["O", 0.1094, 0.9765, 0.8946], ["Al", 0.6096, 0.8983, 0.9132], ["O", 0.04, 0.2074, 0.7896], ["O", 0.3515, 0.2276, 0.794], ["O", 0.0065, 0.4802, 0.5158], ["Y", 0.0775, 0.6224, 0.7211], ["O", 0.7278, 0.4137, 0.8647], ["O", 0.2183, 0.0204, 0.7167], ["O", 0.2829, 0.1408, 0.5416], ["O", 0.3691, 0.4162, 0.8995], ["O", 0.49, 0.1491, 0.5525], ["O", 0.4018, 0.3475, 0.9829], ["Al", 0.7305, 0.7881, 0.6197], ["O", 0.43, 0.6326, 0.9242], ["O", 0.9492, 0.881, 0.9512], ["Al", 0.9857, 0.4485, 0.6384], ["O", 0.1422, 0.1746, 0.4792], ["O", 0.6518, 0.6686, 0.8181], ["Al", 0.3998, 0.8938, 0.6234], ["O", 0.7933, 0.4697, 0.9518], ["O", 0.9632, 0.3112, 0.9526], ["O", 0.6153, 0.6081, 0.9762], ["O", 0.3352, 0.8501, 0.7604], ["O", 0.2415, 0.786, 0.5162], ["O", 0.2084, 0.5932, 0.8907], ["O", 0.1369, 0.144, 0.9631], ["O", 0.7676, 0.4165, 0.4981], ["Al", 0.5638, 0.67, 0.9212], ["O", 0.6672, 0.3117, 0.5916], ["O", 0.1257, 0.8128, 0.8507], ["O", 0.868, 0.0377, 0.8942], ["O", 0.5865, 0.3516, 0.9304], ["O", 0.1434, 0.1271, 0.6432], ["O", 0.7972, 0.1357, 0.7461], ["O", 0.968, 0.6982, 0.5229], ["Al", 0.3762, 0.0551, 0.9025], ["O", 0.9635, 0.5215, 0.6838], ["O", 0.0025, 0.5033, 0.9038], ["O", 0.0668, 0.018, 0.5208], ["O", 0.6639, 0.8273, 0.5732], ["O", 0.2668, 0.9046, 0.6465], ["Y", 0.6865, 0.8308, 0.7088], ["O", 0.4595, 0.7371, 0.5359], ["O", 0.7818, 0.2466, 0.9084], ["O", 0.6969, 0.872, 0.7839], ["O", 0.0989, 0.3632, 0.6431], ["O", 0.8671, 0.8737, 0.726], ["Al", 0.97, 0.6847, 0.6205], ["O", 0.9328, 0.5483, 0.7612], ["O", 0.8551, 0.5915, 0.8413], ["O", 0.5162, 0.939, 0.6455], ["O", 0.2762, 0.6033, 0.581], ["O", 0.5379, 0.9282, 0.7247], ["O", 0.5024, 0.0404, 0.7976], ["Y", 0.1145, 0.6082, 0.5452], ["O", 0.2369, 0.5208, 0.9582], ["O", 0.1864, 0.9904, 0.7979], ["Y", 0.3175, 0.2945, 0.8534], ["Al", 0.1336, 0.1144, 0.9087], ["O", 0.7282, 0.4954, 0.5679], ["O", 0.4404, 0.1288, 0.7239], ["O", 0.821, 0.882, 0.5085], ["O", 0.0676, 0.6154, 0.831], ["O", 0.999, 0.9564, 0.6627], ["O", 0.6742, 0.242, 0.5139], ["Al", 0.8423, 0.8734, 0.7778], ["O", 0.8521, 0.3893, 0.638], ["O", 0.1248, 0.4469, 0.7512], ["O", 0.6499, 0.489, 0.6507], ["Al", 0.8622, 0.9925, 0.9444], ["O", 0.5419, 0.7845, 0.8794], ["Al", 0.9968, 0.421, 0.772], ["O", 0.3127, 0.0133, 0.9467], ["Al", 0.9758, 0.5193, 0.8528], ["Al", 0.4454, 0.3345, 0.9319], ["Al", 0.8461, 0.9317, 0.8615], ["O", 0.0054, 0.5525, 0.6017], ["Al", 0.7471, 0.2751, 0.8572], ["O", 0.9083, 0.7529, 0.7937], ["Al", 0.2181, 0.6083, 0.8373], ["O", 0.2501, 0.1377, 0.8783], ["O", 0.6448, 0.721, 0.6559], ["Al", 0.7412, 0.9412, 0.5497], ["O", 0.3716, 0.9333, 0.5722], ["O", 0.1003, 0.8251, 0.7344], ["Al", 0.3252, 0.5463, 0.9164], ["O", 0.4894, 0.8263, 0.809], ["O", 0.7043, 0.8947, 0.8669], ["O", 0.9235, 0.1114, 0.9617], ["O", 0.0757, 0.7566, 0.592], ["O", 0.6313, 0.0069, 0.5102], ["O", 0.5811, 0.4921, 0.7282]]}, "structure_after_r2scan": {"lattice_angstrom": [[12.272, 0.0, 0.0], [0.0, 12.272, 0.0], [0.0, 0.0, 32.921]], "sites_fractional": [["Ga", 0.0496, 0.0439, 0.4635], ["Ga", 0.2532, 0.2505, 0.4554], ["Ga", 0.0373, 0.5072, 0.462], ["Ga", 0.225, 0.7231, 0.4632], ["Ga", 0.5269, 0.9794, 0.4655], ["Ga", 0.7519, 0.2811, 0.4669], ["Ga", 0.4639, 0.4204, 0.4752], ["Ga", 0.7622, 0.7634, 0.4742], ["Sb", 0.1299, 0.3748, 0.4113], ["Sb", 0.3936, 0.1176, 0.4202], ["Sb", 0.1276, 0.8779, 0.4191], ["Sb", 0.3845, 0.6118, 0.4279], ["Sb", 0.6129, 0.3711, 0.4172], ["Sb", 0.8774, 0.1345, 0.4263], ["Sb", 0.6357, 0.8567, 0.4175], ["Sb", 0.8799, 0.627, 0.4246], ["Ga", 0.9952, 0.247, 0.3722], ["Ga", 0.2569, 0.0012, 0.3734], ["Ga", 0.9976, 0.751, 0.3737], ["Ga", 0.2596, 0.5088, 0.3729], ["Ga", 0.4972, 0.2462, 0.3702], ["Ga", 0.7538, 0.0034, 0.3754], ["Ga", 0.4947, 0.7392, 0.3742], ["Ga", 0.7503, 0.5062, 0.3755], ["Sb", 0.125, 0.125, 0.3262], ["Sb", 0.375, 0.375, 0.3262], ["Sb", 0.125, 0.625, 0.3262], ["Sb", 0.375, 0.875, 0.3262], ["Sb", 0.625, 0.125, 0.3262], ["Sb", 0.875, 0.375, 0.3262], ["Sb", 0.625, 0.625, 0.3262], ["Sb", 0.875, 0.875, 0.3262], ["Ga", 0.0, 0.0, 0.2796], ["Ga", 0.25, 0.25, 0.2796], ["Ga", 0.0, 0.5, 0.2796], ["Ga", 0.25, 0.75, 0.2796], ["Ga", 0.5, 0.0, 0.2796], ["Ga", 0.75, 0.25, 0.2796], ["Ga", 0.5, 0.5, 0.2796], ["Ga", 0.75, 0.75, 0.2796], ["Sb", 0.125, 0.375, 0.233], ["Sb", 0.375, 0.125, 0.233], ["Sb", 0.125, 0.875, 0.233], ["Sb", 0.375, 0.625, 0.233], ["Sb", 0.625, 0.375, 0.233], ["Sb", 0.875, 0.125, 0.233], ["Sb", 0.625, 0.875, 0.233], ["Sb", 0.875, 0.625, 0.233], ["Ga", 0.0, 0.25, 0.1864], ["Ga", 0.25, 0.0, 0.1864], ["Ga", 0.0, 0.75, 0.1864], ["Ga", 0.25, 0.5, 0.1864], ["Ga", 0.5, 0.25, 0.1864], ["Ga", 0.75, 0.0, 0.1864], ["Ga", 0.5, 0.75, 0.1864], ["Ga", 0.75, 0.5, 0.1864], ["Sb", 0.125, 0.125, 0.1398], ["Sb", 0.375, 0.375, 0.1398], ["Sb", 0.125, 0.625, 0.1398], ["Sb", 0.375, 0.875, 0.1398], ["Sb", 0.625, 0.125, 0.1398], ["Sb", 0.875, 0.375, 0.1398], ["Sb", 0.625, 0.625, 0.1398], ["Sb", 0.875, 0.875, 0.1398], ["Ga", 0.998, 0.9975, 0.0907], ["Ga", 0.2431, 0.254, 0.095], ["Ga", 0.0019, 0.4997, 0.089], ["Ga", 0.2511, 0.7513, 0.0889], ["Ga", 0.4925, 0.0006, 0.0945], ["Ga", 0.7516, 0.2524, 0.0945], ["Ga", 0.4974, 0.5064, 0.0937], ["Ga", 0.7568, 0.7487, 0.0926], ["Sb", 0.1239, 0.3614, 0.0426], ["Sb", 0.3622, 0.125, 0.0497], ["Sb", 0.1315, 0.8872, 0.0385], ["Sb", 0.3817, 0.6232, 0.0414], ["Sb", 0.6328, 0.3871, 0.0501], ["Sb", 0.8645, 0.125, 0.0463], ["Sb", 0.6216, 0.8772, 0.0499], ["Sb", 0.8803, 0.6366, 0.0395], ["Ga", 0.015, 0.2096, 0.9935], ["Ga", 0.2357, 0.043, 0.9904], ["Ga", 0.0027, 0.7658, 0.9901], ["Ga", 0.2876, 0.452, 0.003], ["Ga", 0.4988, 0.2549, 0.0147], ["Ga", 0.6833, 0.0426, 0.0048], ["Ga", 0.547, 0.727, 0.0005], ["Ga", 0.7267, 0.5288, 0.9992], ["O", 0.1946, 0.5833, 0.6756], ["Al", 0.4424, 0.5427, 0.7192], ["Al", 0.1914, 0.9378, 0.8446], ["Al", 0.5965, 0.7012, 0.5473], ["Al", 0.3858, 0.0423, 0.5407], ["O", 0.9017, 0.3291, 0.7437], ["O", 0.6923, 0.3055, 0.6944], ["Al", 0.977, 0.2413, 0.835], ["Al", 0.0283, 0.8472, 0.9119], ["Y", 0.8114, 0.4541, 0.7097], ["O", 0.2383, 0.624, 0.7751], ["Al", 0.4074, 0.8042, 0.8561], ["Al", 0.3787, 0.2059, 0.6869], ["Al", 0.2447, 0.4772, 0.7706], ["O", 0.6448, 0.5694, 0.894], ["Y", 0.9849, 0.8512, 0.5409], ["Al", 0.9855, 0.843, 0.6993], ["O", 0.5836, 0.7905, 0.9495], ["Y", 0.6084, 0.1526, 0.9184], ["O", 0.022, 0.1928, 0.8841], ["O", 0.2525, 0.2545, 0.7023], ["Y", 0.6918, 0.0705, 0.8031], ["Al", 0.921, 0.1881, 0.752], ["O", 0.4027, 0.95, 0.4977], ["O", 0.9878, 0.3885, 0.8264], ["Al", 0.4638, 0.1555, 0.7746], ["Al", 0.2394, 0.0262, 0.6632], ["Al", 0.8235, 0.6153, 0.7849], ["Al", 0.1058, 0.5809, 0.9346], ["O", 0.369, 0.0888, 0.6555], ["O", 0.8643, 0.9227, 0.581], ["O", 0.3359, 0.6916, 0.8361], ["O", 0.6368, 0.1726, 0.8522], ["Al", 0.91, 0.203, 0.9208], ["Y", 0.3807, 0.2883, 0.5548], ["O", 0.539, 0.6094, 0.5864], ["O", 0.7614, 0.8858, 0.651], ["Al", 0.681, 0.4378, 0.9153], ["Y", 0.2112, 0.717, 0.633], ["O", 0.0879, 0.2173, 0.5679], ["O", 0.9414, 0.8105, 0.8705], ["Al", 0.56, 0.5975, 0.6399], ["O", 0.0163, 0.5407, 0.9764], ["Al", 0.1362, 0.1327, 0.5313], ["O", 0.3383, 0.3375, 0.4909], ["O", 0.6913, 0.6661, 0.5099], ["Al", 0.0081, 0.0922, 0.6671], ["O", 0.284, 0.3046, 0.6101], ["O", 0.5898, 0.1528, 0.987], ["Al", 0.6189, 0.5867, 0.7658], ["Al", 0.1501, 0.2456, 0.6132], ["Al", 0.0112, 0.7466, 0.8285], ["O", 0.0021, 0.7238, 0.6694], ["Al", 0.6226, 0.1174, 0.5372], ["O", 0.7302, 0.6565, 0.7403], ["O", 0.7171, 0.4967, 0.7886], ["O", 0.4577, 0.319, 0.6741], ["O", 0.473, 0.6408, 0.7574], ["O", 0.598, 0.2022, 0.7667], ["O", 0.8315, 0.6924, 0.6055], ["O", 0.7077, 0.9875, 0.9488], ["Y", 0.2612, 0.4145, 0.668], ["Al", 0.3598, 0.7097, 0.7824], ["O", 0.8592, 0.9673, 0.8105], ["Al", 0.3608, 0.8354, 0.5272], ["O", 0.3375, 0.4571, 0.7319], ["Al", 0.1956, 0.9042, 0.7532], ["Y", 0.8462, 0.5529, 0.5282], ["Al", 0.4581, 0.9153, 0.7698], ["O", 0.5213, 0.3988, 0.5277], ["O", 0.384, 0.7435, 0.616], ["Al", 0.9358, 0.4514, 0.949], ["O", 0.3286, 0.9227, 0.865], ["Al", 0.7065, 0.5395, 0.8433], ["Al", 0.8707, 0.9601, 0.6316], ["O", 0.5129, 0.0007, 0.9046], ["O", 0.0142, 0.1368, 0.7164], ["O", 0.1513, 0.599, 0.4771], ["O", 0.4426, 0.5606, 0.667], ["O", 0.8406, 0.214, 0.8243], ["O", 0.0764, 0.7293, 0.9392], ["Y", 0.1837, 0.1559, 0.7529], ["Al", 0.5756, 0.3877, 0.6859], ["Al", 0.7273, 0.4154, 0.6128], ["Al", 0.6646, 0.3689, 0.5377], ["O", 0.622, 0.103, 0.6826], ["Y", 0.7154, 0.1636, 0.6292], ["O", 0.8791, 0.104, 0.6413], ["Al", 0.3999, 0.649, 0.5773], ["O", 0.7024, 0.0589, 0.5758], ["Al", 0.4987, 0.0198, 0.6853], ["O", 0.4258, 0.1993, 0.906], ["Al", 0.6751, 0.1853, 0.7228], ["O", 0.2523, 0.455, 0.8232], ["Al", 0.6221, 0.7983, 0.8279], ["O", 0.1068, 0.9609, 0.8922], ["Al", 0.6046, 0.8919, 0.9116], ["O", 0.0351, 0.2018, 0.7893], ["O", 0.3481, 0.2219, 0.7945], ["O", 0.003, 0.4721, 0.5144], ["Y", 0.0711, 0.613, 0.7204], ["O", 0.7188, 0.4041, 0.8641], ["O", 0.2088, 0.008, 0.7152], ["O", 0.2788, 0.1326, 0.5402], ["O", 0.3617, 0.4109, 0.8986], ["O", 0.4863, 0.14, 0.5506], ["O", 0.3967, 0.345, 0.982], ["Al", 0.7245, 0.7767, 0.6185], ["O", 0.4258, 0.6264, 0.924], ["O", 0.9377, 0.8771, 0.9539], ["Al", 0.9796, 0.4383, 0.6377], ["O", 0.1384, 0.1676, 0.4781], ["O", 0.6462, 0.6593, 0.817], ["Al", 0.3943, 0.8846, 0.6217], ["O", 0.7888, 0.4646, 0.9509], ["O", 0.9617, 0.3104, 0.9532], ["O", 0.6124, 0.6039, 0.9757], ["O", 0.3275, 0.842, 0.7605], ["O", 0.2356, 0.778, 0.5162], ["O", 0.2029, 0.5928, 0.8898], ["O", 0.1297, 0.1349, 0.9623], ["O", 0.7653, 0.4064, 0.4979], ["Al", 0.5597, 0.6637, 0.9206], ["O", 0.6632, 0.2982, 0.5909], ["O", 0.1353, 0.8122, 0.8299], ["O", 0.8694, 0.0201, 0.8931], ["O", 0.5804, 0.3452, 0.9297], ["O", 0.1358, 0.1165, 0.6425], ["O", 0.791, 0.126, 0.746], ["O", 0.9635, 0.6893, 0.5219], ["Al", 0.3701, 0.0476, 0.9006], ["O", 0.959, 0.5117, 0.683], ["O", 0.9984, 0.5009, 0.9033], ["O", 0.0623, 0.0094, 0.5192], ["O", 0.659, 0.8158, 0.5719], ["O", 0.2607, 0.8951, 0.6442], ["Y", 0.6783, 0.8198, 0.7073], ["O", 0.4547, 0.7276, 0.5341], ["O", 0.7793, 0.2386, 0.9076], ["O", 0.6897, 0.863, 0.7829], ["O", 0.092, 0.352, 0.6423], ["O", 0.8592, 0.8629, 0.7245], ["Al", 0.9646, 0.6739, 0.6198], ["O", 0.9257, 0.5382, 0.7605], ["O", 0.8469, 0.5802, 0.8402], ["O", 0.5097, 0.9288, 0.6449], ["O", 0.2716, 0.5906, 0.5797], ["O", 0.5292, 0.9159, 0.724], ["O", 0.4978, 0.0304, 0.7973], ["Y", 0.1105, 0.599, 0.5439], ["O", 0.2316, 0.5186, 0.9572], ["O", 0.1875, 0.9992, 0.795], ["Y", 0.3087, 0.288, 0.8528], ["Al", 0.1306, 0.1008, 0.9081], ["O", 0.7237, 0.483, 0.5676], ["O", 0.4305, 0.1165, 0.7247], ["O", 0.8173, 0.8716, 0.5078], ["O", 0.0626, 0.6105, 0.8302], ["O", 0.9924, 0.9461, 0.6621], ["O", 0.6727, 0.2309, 0.5126], ["Al", 0.8345, 0.863, 0.7761], ["O", 0.8459, 0.3807, 0.638], ["O", 0.1184, 0.4392, 0.7509], ["O", 0.6405, 0.4763, 0.6494], ["Al", 0.8535, 0.9907, 0.9438], ["O", 0.5365, 0.7781, 0.8785], ["Al", 0.9909, 0.4116, 0.7719], ["O", 0.302, 0.0081, 0.9443], ["Al", 0.9705, 0.5156, 0.8521], ["Al", 0.4388, 0.3296, 0.9309], ["Al", 0.8447, 0.9179, 0.8598], ["O", 0.999, 0.5418, 0.6007], ["Al", 0.7426, 0.266, 0.8566], ["O", 0.9007, 0.7437, 0.793], ["Al", 0.213, 0.6031, 0.8358], ["O", 0.244, 0.1266, 0.8763], ["O", 0.6387, 0.7089, 0.6544], ["Al", 0.7367, 0.93, 0.5486], ["O", 0.3688, 0.9254, 0.5706], ["O", 0.0921, 0.8163, 0.7342], ["Al", 0.3194, 0.5424, 0.9151], ["O", 0.4835, 0.816, 0.8078], ["O", 0.7022, 0.8823, 0.8661], ["O", 0.916, 0.1092, 0.9605], ["O", 0.0705, 0.7452, 0.5914], ["O", 0.6264, 0.9958, 0.5089], ["O", 0.5733, 0.4821, 0.7272]]}, "definitions": "The barrier for holes is the channel's valence edge less the insulator's, and that for electrons is the insulator's conduction edge less the channel's. By our own rule, the glass's valence edge passes over one filled level for every 20 anions, which in oxides usually puts it 0.2 to 0.7 eV under the highest, and with nitrogen can put it further. Its conduction edge passes over up to as many empty levels that are spread over fewer than ten atoms.", "run_times": ["r²SCAN and HSE06 on the channel's crystal in our DFT code (8 atoms): 64 s on 16 vCPUs (AMD EPYC).", "melt, quench and vibrations of the glass with PET-MAD, 6 runs (115 atoms): 1,023 to 2,769 s each on 4 vCPUs (AMD EPYC, Intel Xeon).", "r²SCAN relaxation of the glass in our DFT code, 6 runs (115 atoms): 111 to 410 s each on 16 vCPUs (AMD EPYC, Intel Xeon).", "levels of the glass in our DFT code, once with HSE06 and twice with dielectric-dependent PBE0, 6 runs (115 atoms): 162 to 197 s each on 16 vCPUs (AMD EPYC).", "melt and quench of the insulator on the channel with PET-MAD, 10 runs (275 atoms): 1,035 to 1,740 s each on 16 vCPUs (AMD EPYC, Intel Xeon).", "r²SCAN relaxation of the stack in our DFT code, 10 runs (275 atoms): 276 to 1,028 s each on 16 vCPUs (AMD EPYC, Intel Xeon)."]}